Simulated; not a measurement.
{"formula": "Ta4VMn5", "space_group": "P4/mmm", "property": "magnetic ground state among collinear orders", "method": {"name": "r²SCAN", "program": "dft", "known_error": "On metals of V to Ni other than oxides and halides in our tests, it told rightly whether a magnet has a net moment or is an antiferromagnet in 82 of 96, made strong magnets' net moments 14% too large on average, and gave moments to 13 of 22 that have no magnetic order. Its competing phases and elements may have used any of our builds. Put on one zero, their energies agreed within 0.13 meV per atom in nine of ten, but about one magnetic run in fifty ended in another state."}, "notes": ["The moments are spins alone, and a site's is that within a sphere whose radius is about 0.4 of its atom's shortest bond.", "A label such as Ta1 counts that element's sites, in the structure's order.", "The values with spin–orbit coupling rest on a further run, with no atom moved and the spins started along c. All the others leave it out.", "The polarisation is averaged over about 0.1 eV.", "Moments that are too large can reverse the polarisation's sign, as they do in iron.", "In our tests r²SCAN made most magnetic metals' net moments too large, a few by over half. A weak moment can be several times too large, and even a large one may not be real."], "caution": "Some of these results are doubtful; see the notes after them.", "structure": {"cell": {"a": 3.043, "c": 15.236}, "sites": [["Ta", "2g", 0, 0, 0.2011], ["Ta", "2g", 0, 0, 0.4003], ["V", "1a", 0, 0, 0], ["Mn", "1d", 0.5, 0.5, 0.5], ["Mn", "2h", 0.5, 0.5, 0.0943], ["Mn", "2h", 0.5, 0.5, 0.2994]], "relaxed_in": "r²SCAN", "starting_structure": "a calculated one from the Alexandria database"}, "values": {"magnetic_order": "ferrimagnetic", "kind_of_order_is_decided_in_this_method": true, "net_moment_μB_per_formula_unit": 1.59, "magnetisation_T": 0.13, "site_moments_μB": {"Ta1": -0.32, "V": -1.89, "Mn2": 2.5}, "spin_polarisation_at_fermi_level_percent": 29, "with_spin_orbit": {"sizes_of_spin_moments_μB": {"Ta": {"from": 0.01, "to": 0.32}, "V": 1.88, "Mn": {"from": 0.01, "to": 2.5}}, "net_spin_moment_μB_per_formula_unit": 1.61}, "without_it_on_the_same_k_points": {"sizes_of_spin_moments_μB": {"Ta": {"from": 0.01, "to": 0.32}, "V": 1.88, "Mn": {"from": 0.01, "to": 2.49}}, "net_spin_moment_μB_per_formula_unit": 1.59}, "list_of_orders": [{"order": "spins opposed in all of the Mn2–V pairs at 2.59 Å and all of the Mn2–Mn2 pairs at 12.36 Å", "energy_meV_per_magnetic_atom": -5.1}, {"order": "the ground state's order (spins opposed in all of the Mn2–V pairs at 2.59 Å and none of the Mn2–Mn2 pairs at 12.36 Å)", "energy_meV_per_magnetic_atom": 0}]}, "ground_state": {"method": "r²SCAN", "program": "dft", "energy_above_hull_meV_per_atom": 43}, "notes_on_the_results": {"notes": ["By their coarse meshes of k-points, the list's energies can be several meV off.", "Spins are opposed in all of the Mn2–V pairs at 2.59 Å and in none of the Mn2–Mn2 pairs at 2.87 Å.", "This is the lowest state found from 27 collinear starts. The list's distances and energies, per magnetic atom, are from rougher runs with fewer k-points, on one structure close to the final one. With the two compared states relaxed and with the full k-points, this state lies 6.6 meV per magnetic atom below the state without moments. The order that is lowest in the list has no final run to set against this one, so the pattern of the opposed spins is in doubt. The atoms that count as magnetic here are all of the V and 2/5 of the Mn."]}}